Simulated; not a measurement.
{"formula": "Zr2V3Fe", "space_group": "R-3m", "property": "magnetic ordering temperature, exchange couplings and magnons", "method": {"name": "r²SCAN linear response, with a classical Monte Carlo", "program": "The DFT code and UppASD 6.0.2"}, "notes": ["The spins are turned slightly, with all the electrons free to relax, and the energy is mapped on E = −Σ J e·e over pairs of unit vectors, so a positive J favours parallel spins.", "The model leaves out anisotropy, which can hold a collinear order against a small gain.", "The Curie–Weiss temperature is much rougher than an ordering temperature, and can have the wrong sign where couplings compete.", "A coupling's neighbours are the number of such pairs that an atom of its first site has, on average.", "The remaining notes are on the crystal's structure and ground state.", "r²SCAN puts the magnetic metals Cr, Fe and Co too low in energy beside many of their compounds, so one that has been made can seem unstable, most of all where that element is among its competing phases.", "r²SCAN can give a metal moments that are too large, or that the real one lacks, and can choose the wrong order."], "caution": "Some of these results are doubtful; see the notes after them.", "structure": {"cell": {"a": 5.263, "c": 12.099}, "sites": [["Zr", "6c", 0, 0, 0.3741], ["V", "9d", 0.5, 0, 0.5], ["Fe", "3a", 0, 0, 0]], "relaxed_in": "r²SCAN", "starting_structure": "a calculated one from the Materials Project"}, "values": {"curie_temperature_K": null, "mean_field_temperature_K": 474, "curie_weiss_temperature_K": -1000, "model_keeps_the_order": false, "magnon_bandwidth_meV": null, "mean_spins_with_what_they_induce_μB": {"V": 0.66, "Fe": 1.74}, "chief_couplings": [{"pair": "V–Fe", "distance_Å": 2.52, "neighbours": 2, "spins": "opposed", "J_meV": -50.6}, {"pair": "V–Fe", "distance_Å": 4.5, "neighbours": 4, "spins": "opposed", "J_meV": -4.8}, {"pair": "V–V", "distance_Å": 2.63, "neighbours": 4, "spins": "parallel", "J_meV": -16.7}, {"pair": "V–V", "distance_Å": 4.31, "neighbours": 4, "spins": "parallel", "J_meV": -3.0}, {"pair": "V–V", "distance_Å": 5.05, "neighbours": 4, "spins": "parallel", "J_meV": 3.6}, {"pair": "V–V", "distance_Å": 5.05, "neighbours": 2, "spins": "parallel", "J_meV": 0.7}, {"pair": "Fe–Fe", "distance_Å": 5.05, "neighbours": 6, "spins": "parallel", "J_meV": -18.6}]}, "ground_state": {"method": "r²SCAN", "program": "dft", "energy_above_hull_meV_per_atom": 3, "magnetic_order": "ferrimagnetic"}, "notes_on_the_results": {"notes": ["In this calculation it is a metal. The moment on Zr (0.15 μB) counts as induced, and not as a spin. Induced moments are by Hirshfeld's partitioning. The spins of Fe are given the atoms' own moments, by Hirshfeld's partitioning, since the DFT code's figure for the moment that turns with each is much smaller, or of the other sign. The magnons depend on that choice, and are rough.", "All of one atom's couplings add up to: V +59.6, Fe +243 meV. In such a sum each counts as positive where it favours this order. The model fades them out between 12 and 24 Å, and each sum is of the faded ones, though the chief couplings are given whole. In the model, parallel spins lie 168 meV per spin above this order, with the structure held.", "Cooled in UppASD, the model ends in a spiral or canted state, 0.22 meV per spin below this order. That gain is 0.4% of the cooled state's energy. In that state the V–Fe pairs at 2.52 Å that are opposed in this order have a mean cosine of −0.93, and the V–V pairs at 2.63 Å that are parallel in this order have a mean cosine of +0.79.", "In a classical Monte Carlo (UppASD) the cooled state orders at 194 K, against 474 K in mean field. Since that state isn't the collinear order that was calculated, only the mean-field figure, which is nearly the same for both, is given as a value. Pairs with the small moments of V carry 89% of the couplings. Such moments change their size as they turn, which the model leaves out, so the temperatures are rough. In a ferrimagnet the Curie–Weiss temperature describes only the susceptibility far above the transition, and says little about the transition itself.", "The response is on a k-mesh of 1,024 points, with a smearing of 0.1 eV.", "A metal's distant couplings converge slowly. In our test on 142 metals of up to 16 atoms, by the force theorem, a k-mesh 1.5 times as fine, with the couplings faded out by 36 Å, changed the mean-field temperature by a median 1%. It changed those stiffnesses and magnon speeds that we would give as values by a median 3%, and one in ten by over 14%, and it reversed the order's stability against small turns in 9 of the metals."]}, "run_times": {"this_property": ["r²SCAN single point (6 atoms, 175 k-points, spin-polarised, light settings): 9 s on 4 vCPUs (AMD EPYC).", "r²SCAN single point with exchange couplings (6 atoms, 1,024 k-points, spin-polarised): 4.4 min on 8 vCPUs (Intel Xeon).", "UppASD, classical Heisenberg Monte Carlo temperature scan with the model's ground state (4 spins and 4,750 couplings per cell, supercells of some thousands of spins): 9.7 min on 4 vCPUs (AMD EPYC).", "Together these used 75 vCPU-minutes."]}}